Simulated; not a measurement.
{"formula": "BaSr2Ti2O7", "space_group": "I4/mmm", "property": "Bader charges", "method": {"name": "r²SCAN, with Bader's analysis of the density", "program": "our DFT code", "known_error": "In our tests on over 100 crystals, our DFT code's and VASP's mean charges of an element differed by 0.01 e in the median, and by about 0.3 e at most, in perchlorates, where our DFT code's match a calculation with all the electrons."}, "notes": ["Sites are numbered by element in the order of the structure's list, and are given only where an element's atoms differ by 0.05 e or more.", "A Bader charge is not an oxidation state: in a salt it's usually smaller, and in an alloy it also counts how the atoms share the space.", "Our own script averages the atoms' charges, and gives any maximum of the density on a bond between two like atoms of a non-metal or metalloid to those atoms.", "The remaining notes are on the crystal's structure and ground state.", "The gap in r²SCAN is typically 20 to 30% too narrow, by our tests."], "values": {"mean_charges_e": {"Ba": 1.57, "Sr": 1.6, "Ti": 2.31, "O": -1.34}, "charges_of_unlike_sites_e": {"O1": -1.34, "O2": -1.38, "O3": -1.32}, "mean_basin_volumes_Å3": {"Ba": 20.1, "Sr": 16.5, "Ti": 6.8, "O": 13.3}}, "structure": {"cell": {"a": 3.945, "c": 20.524}, "sites": [["Ba", "2a", 0, 0, 0], ["Sr", "4e", 0, 0, 0.1848], ["Ti", "4e", 0, 0, 0.3997], ["O", "2b", 0, 0, 0.5], ["O", "4e", 0, 0, 0.3057], ["O", "8g", 0, 0.5, 0.0999]], "relaxed_in": "r²SCAN", "starting_structure": "a calculated one, made by putting other elements into a structure from the Materials Project or the Crystallography Open Database and relaxing it with the learned potential PET-OMat"}, "ground_state": {"method": "r²SCAN", "program": "our DFT code", "energy_above_hull_meV_per_atom": 3, "magnetic_order": "none"}, "run_times": {"this_property": ["Our DFT code, r²SCAN single point with Bader charges (12 atoms, 256 k-points): 16 s on 4 vCPUs (AMD EPYC)."]}}